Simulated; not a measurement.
{"formula": "Sr6SeS5", "space_group": "C2/m", "property": "point defect", "of": {"defect": "Fe on Sr's site", "site": ["Sr", "8j", 0.2464, 0.3306, 0.7477]}, "method": {"name": "r²SCAN+rVV10 supercell at one k-point, searched from several starting structures in PBEsol, corrected for its size, and set against HSE06's band edges", "program": "VASP 6.6.1, with our DFT code for the band edges and the permittivity, and pydefect 0.10.1 for the correction", "known_error": "Twenty-nine levels of Ti to Cu, nearly all in tetrahedral semiconductors, were 0.2 eV from measured ones on average, but both in gaps of over 3.5 eV were 0.8 too high; formation energies were 0.5 eV off for Schottky and Frenkel pairs, nearly all in halides, and a like calculation of neutral oxygen vacancies was 0.8 eV off."}, "notes": ["Where Fe has a partly filled d or f shell, its levels are less sure, since r²SCAN misplaces such a shell.", "An electron that might trap itself beside it wasn't sought. Only the nearest neighbours are listed, so longer bonds may be left out. HSE06 often makes so wide a gap too narrow, by a few tenths of an eV or, in the widest, by over 2 eV, so levels may lie further from one edge or both than is given, and one just inside the true gap may be missed. The edges' error also passes into the formation energies of charged states, and of those with a shallow or localised carrier.", "The remaining notes are on the crystal's structure and ground state.", "The gap in r²SCAN+rVV10 is typically 20 to 30% too narrow, by our tests."], "caution": "Some of these results are doubtful; see the notes after them.", "structure": {"cell": {"a": 7.416, "b": 12.844, "c": 7.414, "beta": 109.48}, "sites": [["Sr", "4i", 0.2543, 0, 0.7466], ["Sr", "8j", 0.2464, 0.3306, 0.7477], ["Se", "2a", 0, 0, 0], ["S", "2d", 0, 0.5, 0.5], ["S", "4g", 0, 0.3333, 0], ["S", "4h", 0, 0.1659, 0.5]], "relaxed_in": "r²SCAN+rVV10", "starting_structure": "a calculated one from the Alexandria database"}, "values": {"host_band_gap_eV": 3.35, "stable_charges": [1, 0, -1], "transition_levels": [{"charges": "+1/0", "above_valence_band_eV": 1.22, "below_conduction_band_eV": 2.14}, {"charges": "0/-1", "above_valence_band_eV": 2.77, "below_conduction_band_eV": 0.58}], "formation_energy_with_fermi_level_at_valence_band_top_eV": {"+3": 0.38, "+2": 0.36, "+1": 0.25, "0": 1.47, "-1": 4.24}, "formation_energy_with_fermi_level_in_mid_gap_eV": 1.47, "growth_for_these_energies": {"favours_the_defect": "most", "chemical_potentials_from_elements_at_0_K_eV": {"Fe": 0.0, "Sr": -3.92}, "in_equilibrium_with": ["solid SrS from the Materials Project", "solid FeS from the Materials Project"]}, "unpaired_electrons": {"+1": 5, "0": 4, "-1": 3}, "capture_of_a_carrier": {"charge_before": 1, "captures": "electron", "zero_phonon_line_eV": 2.14, "relaxation_energy_eV": 0.63, "mean_phonon_energy_meV": 27, "huang_rhys_factor": 23.2, "classical_barrier_to_nonradiative_capture_eV": 0.9, "emission_peak_if_radiative_eV": 1.51, "emission_width_at_300_K_eV": 0.44}}, "ground_state": {"method": "r²SCAN+rVV10", "program": "our DFT code", "energy_above_hull_meV_per_atom": 4, "magnetic_order": "none"}, "notes_on_the_results": {"notes": ["Charges from +4 to −2 were calculated, in a supercell of 48 atoms whose images lie 11.3 Å apart. There, at one mean-value k-point, away from Γ, VASP relaxed 45 defect structures with PBEsol, and then, with r²SCAN+rVV10, the best at each charge that the defect held. A relaxation stops, often at its first step in the second functional, once it is predicted to gain under 4 meV more in the first or 8 meV in the second, and that gain is counted. One that runs out of steps may have up to 50 meV left. The size correction (after Kumagai and Oba) uses a static permittivity of 10.3. Of two sites it is on the one that is lowest at a charge of 0, by 0.03 eV in PBEsol. Its other charges were started only there, and on another site its levels may differ.", "Aligned by the mean electrostatic potential, HSE06's valence-band top lies 0.38 eV below r²SCAN+rVV10's, and its conduction-band bottom 0.21 eV above r²SCAN+rVV10's, whose gap is 2.76 eV with the supercell's settings. Unless it is said below, a deep level stays put while those edges move, so its depth changes by that edge's shift.", "At a charge of 0, with four unpaired electrons and 95% of the atoms' spin on one Fe, it has 3 S at 2.46 to 2.52 Å and 1 Se at 2.87 Å, where Sr had 5 S at 2.99 to 3.04 Å and 1 Se at 3.07 Å (of which 2 S are now 3.69 Å away), and lies 0.7 Å off the site. At a charge of −1, with three unpaired electrons and 98% of the atoms' spin on one Fe, it has 3 S at 2.38 to 2.41 Å, where Sr had 5 S at 2.99 to 3.04 Å and 1 Se at 3.07 Å (of which 1 Se is now 3.89 Å away and 2 S are now 4.04 Å away), and lies 1.2 Å off the site. At a charge of +1, with five unpaired electrons and 86% of the atoms' spin on one Fe, it has 3 S at 2.34 to 2.37 Å and 1 Se at 2.57 Å, where Sr had 5 S at 2.99 to 3.04 Å and 1 Se at 3.07 Å (of which 2 S are now 3.76 Å away), and lies 0.7 Å off the site, and one S atom has moved 0.7 Å towards the defect's site.", "These energies put the crystal 4 meV per atom above its competing phases of other formulas, which is within the functional's error, so it is taken as level with them, which narrows the chemical potentials' range or fixes them.", "At a charge of +1 the defect can capture an electron from the conduction-band bottom, which frees 2.14 eV. The atoms then move, by 3.5 amu^½ Å in mass-weighted distance, and give 0.63 eV to phonons, so the emission peaks at 1.51 eV. Of that relaxation, 0.23 eV is the correction for the cell's size, mostly for the ions' polarisation beyond it. The motion and its forces are only those within the cell. By the forces that set off that motion, the phonons' mean energy is 27 meV, and so the Huang–Rhys factor is 23. That makes the band 0.31 eV wide at half its height in the cold, and 0.44 eV at 300 K. The two states' parabolas cross 0.90 eV up, which is the classical barrier to capture without light. Any error in HSE06's gap passes into these energies. Stiff modes rule the phonons' mean energy, so the Huang–Rhys factor is a lower bound. This isn't the light of a transition within Fe's own d or f shells, which wasn't calculated. In our tests in GaN, this method's emission peaks were 0.15 to 0.9 eV too low.", "With the Fermi level at the valence-band top, the formation energy is 1.26 eV at a charge of +4. By these runs that charge is never stable, and in a larger cell the defect may not keep it."]}, "run_times": {"this_property": ["Our DFT code, r²SCAN single point, 2 runs (12 atoms): 9 s (3×3×3 k-mesh) and 21 s (5×5×5 k-mesh) on 4 vCPUs (AMD EPYC).", "Our DFT code, r²SCAN single point with band energies (12 atoms, 3×3×3 k-mesh, bands at 77 k-points): 9 s on 16 vCPUs (AMD EPYC).", "Our DFT code, r²SCAN single point with band energies, 2 runs (12 atoms, 3×3×3 k-mesh): 11 s (bands at 17 k-points) and 13 s (bands at 18 k-points) on 4 vCPUs (AMD EPYC).", "Our DFT code, HSE06 single point with band energies, 2 runs (12 atoms, 3×3×3 k-mesh): 45 s (bands at 3 k-points) and 54 s (bands at 1 k-point) on 16 vCPUs (AMD EPYC).", "Our DFT code, r²SCAN single point with band energies (12 atoms, 4×4×4 k-mesh, bands at 4 k-points): 11 s on 4 vCPUs (AMD EPYC).", "Our DFT code, r²SCAN DFPT Γ-point phonons, permittivity and Born charges with their ground state (12 atoms, 3×3×3 k-mesh, further k-points of its own for the field's response): 36 s on 16 vCPUs (AMD EPYC).", "pydefect, finite-size charge corrections, 45 runs: 2 to 3 s each on 4 vCPUs, summing to 91 s.", "Its runs, timed or not, include those on the perfect crystal, and any on an element, but not those behind its hull of competing phases."]}}